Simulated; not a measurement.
{"material": "amorphous Sb₄₄Se₅₆", "family": "infrared chalcogenide glasses", "design": {"base": "Sb", "second": "Se", "second_percent": 56, "third": null, "third_percent": 0, "fourth": null, "fourth_percent": 0}, "nominal_atomic_percent": {"Sb": 44.0, "Se": 56.0}, "method": "One cell of this glass, which learned potentials quenched from the melt and DFT then relaxed. One cell's values scatter about the glass's. The melts were cooled under a load, which was chosen to bring six trial glasses near their measured densities. So fast a quench leaves more disorder than a real glass has, and the composition may really crystallise or unmix. VASP then calculated the cells in r²SCAN+rVV10 at one k-point, without spin. A cell counts as relaxed if no force is over 0.15 eV/Å. A learned potential proposes how the ions follow a strain or a field, and directions in which it slides are pinned. That can leave one cell's modulus a fifth too high. The moduli are Voigt's averages, an upper bound. Neighbours are counted within 0.4 Å of the sum of their covalent radii but not across four-membered rings, and their means are over the atoms. The mean bond length averages each kind of bond's median. The formation energy is from the elements' crystals and molecules, whose runs had their own cutoff and k-meshes, with no correction. The electrons' responses are plain r²SCAN's. The spectrum is of independent electrons on a finer mesh, with the empty bands raised by HSE06's shift. Tauc's line is fitted where α is 100,000 to 400,000 per cm. The index is at 1550 nm, from that spectrum alone. The index leaves out the defects' absorption, below the Tauc gap or under 0.25 eV in r²SCAN. A nearly gapless cell's index can be a fifth from the others'.", "check_against_measurements": {"summary": "Against measurements on chalcogenide films and glasses, this method's mean error, and its root-mean-square error in a change, were: density 3% low and 4% (32 cases, and 1 with no value); Young's modulus 14% low and 20% (32 cases); index 7% high and 11% (18 cases); dielectric constant κ 4% high and 24% (8 cases, and 2 with no value); Tauc gap 22% low and 29% (27 cases). Over amorphous materials of all sorts, they were 1% high and 2% for 50 bond lengths, and 1% high and 13% for 53 coordination numbers. Between like materials the Tauc gap did no better than predicting no change. There were too few cases to judge dielectric constant κ. No formation energy or thermal conductivity was compared.", "properties": {"density": {"bar": "met", "least_change_taken_as_resolved": "10%"}, "Young's modulus": {"bar": "missed, with an error in a change of 20%, against a bar of 13% and 44% for predicting no change", "least_change_taken_as_resolved": "22%"}, "refractive index": {"bar": "missed, with an error in a change of 11%, against a bar of 3.5% and 22% for predicting no change", "least_change_taken_as_resolved": "13%"}, "mean bond length": {"bar": "missed, with an error in a change of 2.7% among films, against a bar of 2% and 22% for predicting no change", "least_change_taken_as_resolved": "4%"}, "mean coordination number": {"bar": "missed, with an error in a change of 13% (15% among films), against a bar of 10% and 69% for predicting no change", "least_change_taken_as_resolved": "17%"}}, "failed": {"Tauc gap, between like materials": "an error in a change of 29%, against a bar of 9% and 24% for predicting no change"}}, "atoms_in_the_cell": {"Sb": 44, "Se": 56}, "density_g_per_cm3": 5.268, "youngs_modulus_gpa": 19.941, "mean_coordination": 2.62, "mean_bond_length_angstrom": 2.665, "formation_energy_ev_per_atom": -0.164, "static_dielectric_constant": 26.855, "refractive_index": 3.45, "tauc_gap_ev": 1.258, "bulk_modulus_gpa": 17.16, "shear_modulus_gpa": 7.632, "electronic_dielectric_constant": 10.968, "hse06_gap_between_levels_at_gamma_ev": 1.334, "failures": [], "structure_from_the_learned_potential": {"cubic_cell_side_angstrom": 14.451, "positions_angstrom": {"Sb": [[9.526, 6.829, 2.197], [2.204, 0.502, 9.754], [5.999, 0.882, 0.743], [8.964, 12.383, 1.68], [8.437, 7.218, 9.527], [12.799, 4.204, 0.751], [8.557, 10.321, 6.892], [3.104, 2.332, 0.017], [14.118, 13.152, 12.794], [1.961, 9.897, 11.96], [4.741, 5.458, 2.82], [3.966, 4.735, 11.635], [12.166, 14.131, 4.623], [10.322, 0.199, 0.517], [0.718, 6.271, 13.057], [2.71, 13.517, 1.769], [6.264, 9.094, 1.004], [1.645, 7.292, 4.966], [13.092, 4.301, 7.184], [7.851, 3.376, 9.806], [4.997, 1.383, 10.09], [12.088, 8.239, 13.675], [13.585, 7.061, 9.323], [5.746, 9.754, 4.794], [12.098, 10.482, 8.336], [0.9, 3.585, 3.587], [11.194, 1.739, 12.478], [5.892, 10.205, 11.576], [8.561, 4.446, 7.186], [2.178, 2.44, 7.537], [2.672, 7.322, 2.243], [5.139, 12.301, 7.998], [8.354, 13.152, 11.922], [7.866, 5.559, 13.023], [6.635, 1.557, 4.577], [9.285, 9.497, 11.148], [0.463, 11.375, 5.535], [11.527, 8.244, 4.586], [5.167, 6.435, 6.496], [13.243, 11.364, 1.585], [13.267, 0.877, 8.998], [3.146, 0.166, 5.858], [9.189, 0.395, 7.309], [9.974, 2.186, 2.628]], "Se": [[7.958, 0.867, 13.426], [12.189, 11.625, 13.628], [0.778, 5.343, 8.213], [5.779, 3.444, 12.861], [5.709, 0.408, 7.73], [1.061, 13.692, 4.328], [12.296, 3.149, 9.55], [7.476, 2.959, 2.544], [14.213, 9.003, 7.714], [6.432, 6.856, 11.199], [0.757, 9.771, 3.64], [2.545, 12.828, 8.122], [4.427, 3.849, 9.23], [14.048, 5.679, 4.459], [12.632, 5.929, 12.471], [10.578, 8.569, 7.18], [9.62, 14.017, 4.226], [4.259, 9.729, 2.637], [9.464, 9.26, 3.416], [12.321, 11.532, 4.984], [5.251, 12.319, 5.372], [6.485, 6.813, 4.255], [1.674, 4.759, 1.358], [12.94, 2.773, 2.986], [14.214, 2.061, 6.41], [3.833, 9.815, 10.077], [12.715, 13.906, 1.914], [5.876, 12.841, 11.222], [11.616, 13.911, 7.552], [2.048, 2.93, 12.138], [3.9, 8.85, 6.322], [10.193, 4.032, 0.595], [5.706, 6.639, 0.453], [10.409, 5.873, 4.481], [6.843, 8.82, 8.093], [13.444, 2.225, 13.525], [0.322, 8.463, 14.323], [3.939, 14.227, 13.794], [9.203, 11.608, 8.978], [1.225, 11.714, 0.473], [6.607, 13.328, 2.264], [4.609, 10.276, 13.821], [12.056, 7.234, 1.662], [1.348, 7.542, 10.725], [6.268, 3.541, 6.324], [0.425, 11.648, 10.78], [9.643, 4.717, 11.16], [9.13, 1.134, 9.83], [12.052, 14.058, 11.139], [9.27, 7.853, 13.444], [11.887, 9.383, 10.701], [3.255, 5.048, 5.374], [1.199, 1.107, 1.332], [4.199, 1.652, 3.708], [10.075, 2.608, 6.197], [8.359, 11.339, 13.788]]}}, "structure_relaxed_by_dft": {"cubic_cell_side_angstrom": 14.554, "positions_angstrom": {"Sb": [[9.762, 6.869, 2.21], [2.192, 0.414, 9.851], [5.863, 1.15, 0.712], [8.772, 12.615, 1.808], [8.687, 7.496, 9.561], [12.856, 4.075, 0.704], [8.744, 10.601, 7.127], [3.003, 2.515, 14.401], [13.884, 13.209, 12.67], [1.888, 10.056, 11.925], [4.836, 5.459, 2.879], [3.799, 4.69, 11.525], [12.149, 14.238, 4.692], [10.325, 0.08, 0.462], [0.894, 6.533, 13.12], [2.59, 13.796, 1.925], [6.412, 9.054, 0.913], [1.823, 7.478, 5.066], [13.364, 4.835, 6.59], [7.987, 3.656, 9.96], [4.981, 1.28, 10.195], [12.308, 8.216, 13.905], [13.393, 6.778, 8.781], [6.081, 9.656, 4.869], [12.516, 10.563, 8.735], [0.898, 3.518, 3.521], [11.356, 1.934, 11.962], [5.881, 10.219, 11.642], [8.555, 4.573, 7.19], [2.058, 2.203, 7.503], [2.807, 7.41, 2.307], [5.214, 12.32, 8.169], [8.157, 13.367, 12.117], [8.218, 5.607, 12.944], [6.602, 1.423, 4.462], [9.511, 9.729, 11.274], [0.431, 11.48, 5.628], [11.638, 8.42, 4.691], [5.26, 6.326, 6.565], [13.359, 11.548, 1.639], [13.346, 0.517, 8.949], [3.248, 14.548, 5.891], [9.181, 0.762, 7.224], [10.03, 2.116, 2.544]], "Se": [[7.938, 0.989, 13.635], [12.237, 11.54, 13.805], [0.831, 5.234, 8.17], [5.495, 3.425, 12.939], [5.669, 0.353, 7.816], [1.053, 13.794, 4.396], [12.699, 2.816, 9.886], [7.537, 2.944, 2.543], [14.373, 9.018, 7.734], [6.68, 6.835, 11.133], [0.947, 9.883, 3.76], [2.585, 12.889, 8.179], [4.499, 3.693, 9.229], [14.285, 5.94, 4.366], [12.919, 5.93, 12.676], [10.74, 8.876, 7.275], [9.568, 14.137, 4.379], [4.575, 9.739, 2.706], [9.695, 9.388, 3.262], [12.419, 11.653, 5.025], [5.484, 12.209, 5.559], [6.635, 6.7, 4.352], [1.613, 4.989, 1.487], [12.92, 2.942, 3.149], [14.219, 1.579, 6.694], [3.849, 9.963, 10.081], [12.674, 14.054, 1.978], [5.671, 12.887, 11.481], [11.354, 13.932, 7.55], [1.787, 3.021, 12.104], [4.124, 8.794, 6.318], [10.245, 4.034, 0.621], [6.086, 6.495, 0.671], [10.505, 6.088, 4.669], [7.009, 8.975, 8.157], [13.296, 1.924, 13.715], [0.403, 8.707, 14.424], [3.786, 14.514, 13.932], [9.342, 11.685, 9.399], [1.147, 12.064, 0.538], [6.429, 13.664, 2.272], [4.513, 9.714, 13.777], [12.327, 7.146, 1.756], [1.233, 7.793, 10.858], [6.385, 3.381, 6.383], [0.201, 11.717, 10.633], [10.033, 4.96, 11.074], [8.998, 1.282, 9.854], [11.75, 13.922, 11.258], [9.421, 7.804, 13.671], [12.02, 9.093, 10.809], [3.324, 5.071, 5.426], [1.111, 1.349, 1.46], [4.146, 1.705, 3.688], [10.374, 2.92, 6.444], [8.221, 11.537, 13.968]]}}, "run_times": ["melt and quench on a learned NEP in LAMMPS, and an anneal on PET-MAD-S 1.6, 6 runs (100 atoms): 1,279 to 1,336 s each on 4 vCPUs (Intel Xeon).", "r²SCAN+rVV10 relaxation in VASP, 6 runs (100 atoms): 529 to 1,456 s each on 16 vCPUs (AMD EPYC, Intel Xeon).", "r²SCAN response to a field in VASP, 4 runs (100 atoms): 1,819 to 2,669 s each on 16 vCPUs (AMD EPYC, Intel Xeon).", "r²SCAN+rVV10 force constants in VASP, 4 runs (100 atoms): 430 to 772 s each on 16 vCPUs (AMD EPYC, Intel Xeon).", "r²SCAN+rVV10 elastic constants in VASP, 6 runs (100 atoms): 702 to 1,080 s each on 16 vCPUs (AMD EPYC, Intel Xeon).", "HSE06 levels in VASP, 4 runs (100 atoms): 176 to 412 s each on 16 vCPUs (AMD EPYC, Intel Xeon).", "r²SCAN optical spectrum in VASP, 4 runs (100 atoms): 327 to 624 s each on 16 vCPUs (AMD EPYC, Intel Xeon)."]}